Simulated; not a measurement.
{"property": "how strain changes a hop's barrier", "host": "zinc-blende BN", "formula": "BN", "defect": "La on a site of B paired with a vacancy of B", "symbol": "La_B–v_B", "method": "Plane-wave PAW DFT, in a supercell of 256 sites with one k-point away from Γ, Gaussian smearing of 0.01 eV and no symmetry, at 0 K and without vibrations, dispersion or spin–orbit coupling. The starts are the lowest form and the highest saddle of the lowest path for long-range travel that a search with elastic bands had found in r²SCAN, without strain and with an older build. That path keeps the vacancy within 3.7 Å of the guest. r²SCAN relaxed the atoms to 0.005 eV/Å without strain, and to 0.01 at each strain of the series. The saddle, to twice those forces, came from a minimum-mode search that tested its curvature and order once but not its ends, and was mostly followed by relaxations across that mode and our own Newton steps along it. HSE06 and PBEsol each moved the atoms again, without strain. Each method has its own lattice and elastic constants, and its cutoff's middle is 570 eV in r²SCAN, 510 eV in HSE06 and 510 eV in PBEsol. Each relaxed cell was searched for lower electronic states. A strained one starts from the unstrained structure and magnetic order, so another form may come lower under strain. Dipoles come from the stress less the perfect supercell's, averaged over the defect's own symmetry. Charged formation energies have Kumagai and Oba's correction, with r²SCAN's static permittivity and its slope in the strain. Their dipoles take the band edge's own slope, in place of the program's estimated offset. A barrier is a plain difference of energies.", "known_error": "This kind missed its check against measurements. The main methods missed five measured migration volumes, all small, by 93% of their mean size on average. Only one was in a host with a gap, germanium, where r²SCAN has the right sign but over twice the size. No saddle's anisotropy was checked. A migration volume can depend on the supercell's size, mostly in oxides and Ge. In r²SCAN a larger supercell changed 13 of 77 migration volumes by over 10% and 0.5 Å³, with a median of 19% among those. Ten of them were among the 32 in oxides, and two among the five in Ge.", "definitions": "Strain and stress are positive in tension. The conventional cell's a lies along x and its b in the plane of x and y, and tensors are listed as xx, yy, zz, yz, xz and xy. The elastic dipole is minus the formation energy's slope in the strain, with the atoms' chemical potentials fixed. The relaxation volume is that energy's slope in the pressure, where 1 Å³ is 6.24 meV/GPa. It's the crystal's change of volume at a fixed number of sites. An atom's listed neighbours are only its nearest, and may leave out bonds that are over about a tenth longer. So these volumes and the series leave out the new site that a vacancy's atom may take elsewhere, which its formation volume and enthalpy would include. A charged defect's values depend on where its electrons go, and have the Fermi level tied to the valence band's top unless they name the conduction band. Where a strain splits either edge, dipoles and slopes take its mean. The barrier is the saddle's energy over the lowest form's, which needn't lie beside it, and leaves out the defect's formation. The migration dipole is the saddle's less the mean over the lowest form's orientations, and a positive migration volume means that pressure raises the barrier. Under biaxial strain the crystal is a film on the named plane with a free face, and under uniaxial stress a bar along the named direction with free sides, both by linear elasticity. Slopes are for the printed orientation under each equivalent plane or direction. The series takes at each sign the one that lowers the energy most, as if the defect could turn, and does so for the form and the saddle separately, so it gives the easiest copy of this hop, which needn't be enough for long-range travel. The barrier's slopes hold only while a strain splits the lowest form's orientations by less than kT.", "notes": ["This charge needn't be the stable one at a given Fermi level."], "host_crystal": {"space_group": "F-43m", "a_b_c_Å": {"r²SCAN": [3.61, 3.61, 3.61], "HSE06": [3.596, 3.596, 3.596], "PBEsol": [3.606, 3.606, 3.606]}, "volume_per_atom_Å3": {"r²SCAN": 5.88, "HSE06": 5.81, "PBEsol": 5.86}, "bulk_modulus_GPa": {"r²SCAN": 390, "HSE06": 404, "PBEsol": 386}, "elastic_constants_in_r²SCAN_GPa": {"C11": 823, "C12": 174, "C44": 467}, "band_gap_eV": {"r²SCAN": 5.0, "HSE06": 5.8, "PBEsol": 4.29}, "gap_under_pressure_meV_per_GPa": {"r²SCAN": 3.3, "HSE06": 3.3, "PBEsol": 2.7}}, "lowest_form": {"charge": -3, "net_spin_μB": 0, "structure_in_r²SCAN": {"point_group_within_0.04_Å": "mm2", "in_words": "One La lies between the sites, with 1 N at 1.90 Å, 4 N at 2.24 Å, 2 B at 2.38 Å, 2 B at 2.56 Å and 3 N at 2.70 to 2.71 Å. One N lies between the sites, with 2 B at 1.35 Å and 1 La at 1.90 Å. A site of B, which in the perfect crystal has 4 neighbours at a mean 1.56 Å, is empty, with 1 N at 1.64 Å and 2 N at 1.88 Å from its middle. A second has the same distances. A site of N, which in the perfect crystal has 4 neighbours at a mean 1.56 Å, is empty, with 2 B at 1.80 Å from its middle. The host's other largest moves are B by 0.33 Å, B by 0.33 Å, N by 0.32 Å and N by 0.32 Å.", "nearest_atoms_Å": ["N 0.00 0.00 -1.30", "La 0.00 0.00 0.60", "B 0.93 -0.93 -1.60", "B -0.93 0.93 -1.60", "N 1.83 1.83 -0.46", "N -1.83 -1.83 -0.46", "N 1.98 -0.17 1.64", "N -0.17 1.98 1.64", "N 0.17 -1.98 1.64", "N -1.98 0.17 1.64", "B -1.03 1.03 2.48", "B 1.03 -1.03 2.48", "N 1.78 -1.78 -0.38", "N -1.78 1.78 -0.38", "N 0.00 0.00 3.30"]}, "Bader_charges_and_volumes_in_r²SCAN": "La +1.81 e and 13.4 Å³; N -2.12 e and 8.6 Å³; the perfect host's B +2.26 e and 1.5 Å³; the perfect host's N -2.26 e and 10.3 Å³", "elastic_dipole_eV": {"r²SCAN": [51.8, 51.8, 84.9, 0.0, 0.0, -19.8], "HSE06": [52.0, 52.0, 84.8, 0.0, 0.0, -19.7], "PBEsol": [48.1, 48.1, 78.9, 0.0, 0.0, -18.4]}, "relaxation_volume_Å3": {"r²SCAN": 25.8, "HSE06": 25.0, "PBEsol": 24.2}, "relaxation_volume_with_the_Fermi_level_at_the_conduction_band_Å3": {"r²SCAN": 24.2, "HSE06": 23.4, "PBEsol": 22.9}}, "saddle": {"charge": -3, "net_spin_μB": 0, "structure_in_r²SCAN": {"point_group_within_0.04_Å": "1", "in_words": "One La has 4 N at 1.99 to 2.21 Å, 11 B at 2.52 to 2.87 Å and 5 N at 2.73 to 2.86 Å, and lies 0.33 Å from a site of B, which in the perfect crystal has 4 neighbours at a mean 1.56 Å. One B lies between the sites, with 1 N at 1.41 Å. A site of B, which in the perfect crystal has 4 neighbours at a mean 1.56 Å, is empty, with 4 N at 1.60 to 1.73 Å from its middle. A site of B, which in the perfect crystal has 4 neighbours at a mean 1.56 Å, is empty, with 4 N at 1.63 to 1.71 Å from its middle. The host's other largest moves are N by 0.62 Å, N by 0.53 Å, N by 0.51 Å and N by 0.33 Å.", "nearest_atoms_Å": ["B 0.29 -0.72 0.26", "La -0.16 1.90 -0.53", "N -1.10 -0.58 0.12", "N 1.27 0.83 0.33", "N 0.91 -2.34 0.25", "N 0.91 -0.51 -1.66", "N -1.07 -2.47 -1.75", "N 0.93 -0.74 1.97", "N -1.08 1.34 2.00", "N -1.25 0.91 -1.97", "N -1.27 3.34 0.44", "B 1.94 0.24 -0.80", "N 1.03 3.20 -1.86", "B -0.10 0.21 -2.61", "B -1.95 0.16 -0.85", "B 1.84 1.96 1.10", "B -1.99 2.21 1.19", "B -0.14 4.00 1.12", "B -1.94 2.03 -2.63", "B -1.95 4.00 -0.69"]}, "Bader_charges_and_volumes_in_r²SCAN": "La +1.78 e and 13.6 Å³; B +2.12 e and 2.0 Å³", "elastic_dipole_eV": {"r²SCAN": [77.9, 54.4, 57.9, 8.8, 3.3, -10.8], "HSE06": [78.3, 54.4, 57.9, 9.3, 4.2, -11.5], "PBEsol": [72.8, 50.6, 53.7, 8.4, 4.2, -11.0]}, "relaxation_volume_Å3": {"r²SCAN": 26.0, "HSE06": 25.2, "PBEsol": 24.5}, "relaxation_volume_with_the_Fermi_level_at_the_conduction_band_Å3": {"r²SCAN": 24.4, "HSE06": 23.6, "PBEsol": 23.2}}, "hop": {"largest_moves_between_its_ends": "B by (0.1, 1.7, 1.9) Å and La by (0.1, 0.8, -0.9) Å", "barrier_eV": {"r²SCAN": 4.96, "HSE06": 5.07, "PBEsol": 4.71}, "migration_dipole_eV": {"r²SCAN": [15.2, -8.4, -4.9, 8.8, 3.3, -10.8], "HSE06": [15.4, -8.5, -5.0, 9.3, 4.2, -11.5], "PBEsol": [14.5, -7.7, -4.6, 8.4, 4.2, -11.0]}, "migration_volume_Å3": {"r²SCAN": 0.3, "HSE06": 0.2, "PBEsol": 0.3}, "slopes_of_the_barrier": {"meV_per_%_of_biaxial_strain": {"(0 0 1)": {"r²SCAN": -89, "HSE06": -91, "PBEsol": -89}, "(0 1 0)": {"r²SCAN": -138, "HSE06": -141, "PBEsol": -134}, "(1 0 0)": {"r²SCAN": 196, "HSE06": 203, "PBEsol": 191}}, "meV_per_%_of_strain_under_uniaxial_stress": {"[1 1 0]": {"r²SCAN": 63, "HSE06": 68, "PBEsol": 64}, "[1 -1 0]": {"r²SCAN": -152, "HSE06": -160, "PBEsol": -154}, "[1 0 -1]": {"r²SCAN": -37, "HSE06": -30, "PBEsol": -27}, "[0 1 1]": {"r²SCAN": 12, "HSE06": 11, "PBEsol": 14}, "[0 1 -1]": {"r²SCAN": 186, "HSE06": 194, "PBEsol": 179}, "[1 0 1]": {"r²SCAN": -102, "HSE06": -113, "PBEsol": -109}}}, "classical_rates_with_an_assumed_prefactor_of_1e13_per_s": {"at_400_°C": {"log10_of_hops_per_s": {"r²SCAN": -24.1, "HSE06": -25.0, "PBEsol": -22.3}, "factor_at_1_GPa_of_pressure": {"r²SCAN": 0.97, "HSE06": 0.97, "PBEsol": 0.97}, "range_of_the_methods_in_decades": 2.7}}}, "agreement_of_the_methods": "Each of the defect's volumes and slopes has 3 methods. Of the 13 that aren't close to zero, they agree on every sign, and their range is a median 6% of the largest size.", "series_in_r²SCAN": {"hydrostatic_pressure": {"volume_change_%": [-1.5, 0.0, 1.5], "pressure_GPa": [6.04, 0.0, -5.69], "lowest_form": {"mean_distance_from_La_to_its_1_nearest_N_Å": [1.894, 1.902, 1.91], "mean_distance_from_an_empty_site_of_B_to_its_neighbours_less_any_that_has_left_its_site_Å": [1.787, 1.801, 1.815]}, "saddle": {"mean_distance_from_La_to_its_4_nearest_N_Å": [2.067, 2.077, 2.088], "mean_distance_from_an_empty_site_of_B_to_its_neighbours_less_any_that_has_left_its_site_Å": [1.655, 1.668, 1.683]}, "barrier_eV": [4.967, 4.958, 4.947]}, "biaxial_strain_on_(0 0 1)_unless_another_is_named": {"strain_%": [-2.0, -1.0, 0.0, 1.0, 2.0], "stress_GPa": [-19.91, -9.59, 0.0, 8.9, 17.17], "volume_change_per_unit_strain": 1.58, "lowest_form": {"plane": ["(0 0 1)", "(0 0 1)", null, "(0 1 0)", "(0 1 0)"], "mean_distance_from_La_to_its_1_nearest_N_Å": [1.883, 1.893, 1.902, 1.91, 1.918], "mean_distance_from_an_empty_site_of_B_to_its_neighbours_less_any_that_has_left_its_site_Å": [1.773, 1.787, 1.801, 1.816, 1.831]}, "saddle": {"plane": ["(1 0 0)", "(1 0 0)", null, "(0 1 0)", "(0 1 0)"], "mean_distance_from_La_to_its_4_nearest_N_Å": [2.058, 2.068, 2.077, 2.087, 2.097], "mean_distance_from_an_empty_site_of_B_to_its_neighbours_less_any_that_has_left_its_site_Å": [1.645, 1.656, 1.668, 1.682, 1.696]}, "barrier_eV": [5.189, 5.075, 4.958, 4.957, 4.919]}, "uniaxial_stress_along_[1 1 0]_unless_another_is_named": {"strain_%": [-1.0, 0.0, 1.0], "stress_GPa": [-9.6, 0.0, 8.99], "volume_change_per_unit_strain": 0.79, "lowest_form": {"direction": ["[1 1 0]", null, "[1 0 -1]"], "mean_distance_from_La_to_its_1_nearest_N_Å": [1.9, 1.902, 1.906], "mean_distance_from_an_empty_site_of_B_to_its_neighbours_less_any_that_has_left_its_site_Å": [1.798, 1.801, 1.809]}, "saddle": {"direction": ["[0 1 -1]", null, "[1 -1 0]"], "mean_distance_from_La_to_its_4_nearest_N_Å": [2.077, 2.077, 2.087], "mean_distance_from_an_empty_site_of_B_to_its_neighbours_less_any_that_has_left_its_site_Å": [1.667, 1.668, 1.678]}, "barrier_eV": [5.118, 4.958, 4.883]}}, "run_times": ["r²SCAN relaxation and search for lower states of the perfect supercell, in the DFT code (256 atoms): 100 s on 8 vCPUs (AMD EPYC).", "r²SCAN relaxation and search for lower states, in the DFT code (255 atoms): 189 s on 8 vCPUs (AMD EPYC 9755).", "r²SCAN relaxations and searches for lower states under strain of the perfect supercell, in the DFT code, 8 runs (256 atoms): 153 to 431 s each on 8 vCPUs (AMD EPYC).", "r²SCAN relaxations and searches for lower states under strain, in the DFT code (255 atoms): 1,435 s on 8 vCPUs (AMD EPYC 9755).", "r²SCAN saddle search and search for lower states, in the DFT code (255 atoms): 827 s on 8 vCPUs (AMD EPYC 9755).", "r²SCAN saddle searches and searches for lower states under strain, in the DFT code (255 atoms): 1,451 s on 8 vCPUs (AMD EPYC 9755).", "HSE06 relaxation and search for lower states of the perfect supercell, in the DFT code (256 atoms): 29 s on one H200.", "HSE06 relaxation and search for lower states, in the DFT code (255 atoms): 29 s on one H100.", "HSE06 saddle search and search for lower states, in the DFT code (255 atoms): 42 s on one H100.", "PBEsol relaxation and search for lower states of the perfect supercell, in the DFT code (256 atoms): 63 s on 8 vCPUs (AMD EPYC).", "PBEsol relaxation and search for lower states, in the DFT code (255 atoms): 129 s on 8 vCPUs (AMD EPYC 9755).", "PBEsol saddle search and search for lower states, in the DFT code (255 atoms): 169 s on 8 vCPUs (AMD EPYC 9755)."]}